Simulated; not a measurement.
{"reaction": "Ir(iPr-amd)3 → Ir(iPr-amd)2 + iPr-amd", "what": "Loss of iPr-amd from tris(N,N'-diisopropylacetamidinato)iridium as a radical, in the gas", "ligands": {"iPr-amd": "N,N'-diisopropylacetamidinato"}, "about": "Each species is calculated as one uncharged molecule in vacuum, in its lowest form found, whatever its form in a real solid, liquid or vapour. Molecules are chosen to fill series, and some have never been made.", "series": ["Loss of iPr-amd from M(iPr-amd)3 as a radical, in the gas", "Loss of X from IrX3 as a radical, in the gas"], "method": {"program": "The DFT code, in Gaussian basis sets, with all electrons and scalar relativity (X2C).", "structures": "Shapes, conformers and spins were searched with the learned potential OrbMol-v2. The lowest few of each spin were then relaxed in PBE0-D3(BJ), which also gave the harmonic vibrations. That used x2c-TZVPPall on C and H, and the energies' basis on other atoms.", "energies": "Single points on those structures, each with a search for lower electronic states, in x2c-TZVPPall (quadruple zeta from K on) with added diffuse functions, and with no counterpoise correction. Open shells are unrestricted, and so is a singlet where that lowers it. Each species has the spin that is lowest in ωB97M-V, which is the main method. ωB97M(2) is a double hybrid. Its second-order term can fail badly for a partly filled d shell, above all in the first row.", "thermal_terms": "An ideal gas at 1 bar, of rigid rotors with PBE0-D3(BJ)'s unscaled harmonic vibrations. The entropy of modes under about 100 cm⁻¹ is damped by Grimme's formula. Only one conformer counts, so entropies and free energies of floppy molecules are rough. All the methods share these terms, and the spin–orbit shift.", "charges_and_bond_orders": "Intrinsic charges and spin populations come from the DFT code's own form of intrinsic atomic orbitals, and bond orders are Wiberg–Mayer indices in similar orbitals.", "spin_orbit_coupling": "Its shift is that of self-consistent two-component PBE0, in a triple-zeta basis with spin–orbit core potentials on heavy atoms. A light degenerate radical has its first-order lowering instead, and a free F, Cl or Br atom has its hydride's shift plus that lowering (an atom's from the DFT code's built-in PBE atom)."}, "check_against_measurements": "This reaction counts as unchecked, as the check had too few cases like it. On 30 measured transition metals' bond enthalpies (nearly all to F, Cl or methyl, and none of them to Zr or Hf), ωB97M-V is off by a mean of 18 kJ/mol (4.8%), and passes the marks that were set beforehand.", "check_of_the_search": "Of 139 random reactions that were searched again, with 2.5 times the effort and other random starts, 0 of 263 species and 2 of 32 saddles came out over 4 kJ/mol lower. The largest fall in a barrier was 41 kJ/mol (13%). The reaction enthalpies moved by a mean of 0.1 kJ/mol (0.04%). That leaves out 1 whose repeat hadn't ended.", "products_less_reactants": {"enthalpy_at_298_K_kJ_per_mol": {"ωB97M-V": 316.7, "PBE0-D3(BJ)": 293.8, "r²SCAN-D4": 278.8, "ωB97M(2)": 326.5}, "agreement": "The 4 values agree on its sign. They span 48 kJ/mol, or 15% of ωB97M-V's.", "its_parts_kJ_per_mol": {"ωB97M-V electronic energy": 333.6, "spin–orbit shift": -4.6, "PBE0-D3(BJ) zero-point energy": -14.5, "heating to 298 K": 2.2}, "PBE0-D3(BJ)_entropy_at_298_K_J_per_mol_K": 276, "ωB97M-V_Gibbs_energy_at_1_bar_kJ_per_mol": {"298 K": 235, "500 K": 178, "700 K": 122}, "D3(BJ)_dispersion's_part_of_PBE0's_value_kJ_per_mol": 88.2}, "the_broken_bond_in_PBE0-D3(BJ)": {"ligand": "iPr-amd", "binds": "by 2 of its 2 possible donor atoms", "distances_Å": {"Ir–N": [2.08, 2.086]}, "sum_of_those_bonds'_orders": 0.94, "ligand's_intrinsic_charge_e": -0.32, "ligand's_Bader_charge_e": -0.42, "electronic_energy_to_part_the_unrelaxed_fragments_kJ_per_mol": 530, "their_relaxation_afterwards_kJ_per_mol": {"the rest": -179, "the ligand": -41}}, "ceilings_on_the_rate": {"method": "A rough ceiling, as no path was searched: the equilibrium constant, times the rate at which the two products would rejoin if every collision of hard spheres 5 Å across did so, and at most kT/h. A barrier to rejoining, a change of spin or the need to line up makes the real rate lower, perhaps by powers of ten. It's the forward rate alone, in the high-pressure limit, so a small molecule at a reactor's pressure can be far slower, and a surface far faster. The rates aren't checked against measurements, and an error of 10 kJ/mol changes one 8-fold at 300 °C. The methods share their entropies, whose error can be tenfold too, and isn't in the spread.", "200 °C": {"log10_of_the_rate_per_s": {"ωB97M-V": -10.9, "PBE0-D3(BJ)": -8.4, "r²SCAN-D4": -6.7, "ωB97M(2)": -12.0}, "spread_across_methods_in_powers_of_ten": 5.3, "in_ωB97M-V": {"set_by": "the products' parting", "ΔH_kJ_per_mol": 315, "log10_of_the_prefactor_of_exp(−ΔH/RT)_per_s": 23.9}}, "300 °C": {"log10_of_the_rate_per_s": {"ωB97M-V": -4.8, "PBE0-D3(BJ)": -2.7, "r²SCAN-D4": -1.3, "ωB97M(2)": -5.7}, "spread_across_methods_in_powers_of_ten": 4.3, "in_ωB97M-V": {"set_by": "the products' parting", "ΔH_kJ_per_mol": 314, "log10_of_the_prefactor_of_exp(−ΔH/RT)_per_s": 23.8}}, "400 °C": {"log10_of_the_rate_per_s": {"ωB97M-V": -0.5, "PBE0-D3(BJ)": 1.2, "r²SCAN-D4": 2.4, "ωB97M(2)": -1.3}, "spread_across_methods_in_powers_of_ten": 3.7, "in_ωB97M-V": {"set_by": "the products' parting", "ΔH_kJ_per_mol": 313, "log10_of_the_prefactor_of_exp(−ΔH/RT)_per_s": 23.8}}}, "species": [{"species": "Ir(iPr-amd)3", "name": "tris(N,N'-diisopropylacetamidinato)iridium", "formula": "C24H51IrN6", "spin": "singlet", "spins_tried": ["singlet", "triplet", "quintet"], "starts_relaxed": {"by the learned potential": 66, "by DFT, until clearly higher": 5}, "in_PBE0-D3(BJ)": {"bonds_to_the_centre": [{"ligand": "iPr-amd", "count": 3, "binds": "by 2 of its 2 possible donor atoms", "distances_Å": {"Ir–N": [2.08, 2.085]}, "sum_of_those_bonds'_orders": 0.94, "ligand's_intrinsic_charge_e": -0.32}], "angles_degrees": {"N–Ir–N": [62, 87, 88, 106, 164, 165]}, "centre's_charge_e": {"intrinsic": 0.97, "Bader": 1.27}, "dipole_moment_D": 0.07, "highest_filled_level_eV": -4.49, "orbital_gap_eV": 4.27, "zero_point_energy_kJ_per_mol": 1934.5, "entropy_at_298_K_J_per_mol_K": 939, "strongest_harmonic_infrared_bands_[cm⁻¹,km/mol]": [[1596, 625], [1605, 298], [3062, 268], [3120, 231], [3136, 276]], "atoms_Å": "Ir 0.000 0.000 0.000; C -0.744 -3.944 -0.260; C -1.540 -2.801 -0.880; C -1.160 -2.631 -2.341; N -1.365 -1.569 -0.153; C -2.174 -1.093 0.776; C -3.437 -1.721 1.268; N -1.678 0.044 1.227; C -2.298 0.868 2.235; C -1.270 1.390 3.226; C -3.068 2.032 1.620; H -0.846 -4.857 -0.851; H -1.082 -4.157 0.756; H 0.314 -3.681 -0.216; H -2.601 -3.079 -0.848; H -1.769 -1.869 -2.825; H -0.118 -2.323 -2.417; H -1.287 -3.573 -2.878; H -4.272 -1.022 1.194; H -3.334 -2.005 2.318; H -3.687 -2.615 0.702; H -3.015 0.250 2.791; H -0.756 0.576 3.735; H -1.751 2.021 3.976; H -0.522 1.981 2.701; H -3.879 1.679 0.981; H -2.398 2.639 1.009; H -3.498 2.669 2.396; C 1.839 3.071 -1.084; C 1.635 2.864 0.408; C 0.612 3.862 0.940; N 1.255 1.504 0.699; C 1.712 0.801 1.718; C 2.733 1.287 2.693; N 1.130 -0.385 1.710; C 1.383 -1.455 2.643; C 2.423 -2.436 2.113; C 0.099 -2.188 2.992; H 0.916 2.845 -1.616; H 2.619 2.418 -1.474; H 2.116 4.107 -1.290; H 2.591 3.067 0.907; H 0.514 3.792 2.024; H 0.898 4.886 0.688; H -0.366 3.662 0.500; H 2.417 2.226 3.150; H 2.909 0.563 3.485; H 3.683 1.469 2.186; H 1.775 -1.023 3.572; H 2.574 -3.260 2.814; H 2.091 -2.853 1.161; H 3.383 -1.945 1.951; H 0.305 -3.000 3.692; H -0.343 -2.608 2.091; H -0.632 -1.517 3.442; C -1.771 2.768 -2.321; C -1.785 1.254 -2.496; C -3.078 0.674 -1.948; N -0.639 0.632 -1.880; C 0.488 0.307 -2.488; C 0.809 0.502 -3.933; N 1.313 -0.216 -1.600; C 2.630 -0.717 -1.903; C 2.633 -2.232 -2.073; C 3.632 -0.311 -0.834; H -0.895 3.213 -2.795; H -2.664 3.220 -2.760; H -1.746 3.020 -1.260; H -1.761 1.042 -3.572; H -3.126 0.833 -0.873; H -3.144 -0.397 -2.132; H -3.938 1.162 -2.413; H 1.115 -0.439 -4.393; H 1.635 1.208 -4.045; H -0.042 0.892 -4.485; H 2.957 -0.273 -2.852; H 1.996 -2.541 -2.903; H 3.644 -2.602 -2.264; H 2.260 -2.709 -1.166; H 4.622 -0.705 -1.072; H 3.322 -0.710 0.131; H 3.700 0.772 -0.742"}}, {"species": "Ir(iPr-amd)2", "name": "bis(N,N'-diisopropylacetamidinato)iridium", "formula": "C16H34IrN4", "spin": "doublet", "⟨S²⟩_in_ωB97M-V": 0.754, "spins_tried": ["doublet", "quartet"], "starts_relaxed": {"by the learned potential": 58, "by DFT, until clearly higher": 3}, "in_PBE0-D3(BJ)": {"bonds_to_the_centre": [{"ligand": "iPr-amd", "count": 2, "binds": "by 2 of its 2 possible donor atoms", "distances_Å": {"Ir–N": [2.021, 2.05]}, "sum_of_those_bonds'_orders": 1.1, "ligand's_intrinsic_charge_e": -0.28}], "angles_degrees": {"N–Ir–N": [63, 114, 120, 177]}, "centre's_charge_e": {"intrinsic": 0.55, "Bader": 0.82}, "centre's_intrinsic_spin_population": 0.8, "dipole_moment_D": 0.52, "highest_filled_level_eV": -4.66, "orbital_gap_eV": 3.38, "zero_point_energy_kJ_per_mol": 1287.3, "entropy_at_298_K_J_per_mol_K": 748, "strongest_harmonic_infrared_bands_[cm⁻¹,km/mol]": [[1466, 158], [1563, 498], [1587, 247], [3050, 167], [3129, 167]], "atoms_Å": "Ir 0.000 0.000 0.000; C 1.659 -0.147 -3.453; C 1.286 -1.417 -2.709; C 2.506 -2.128 -2.136; N 0.321 -1.144 -1.671; C -0.766 -1.882 -1.494; C -1.198 -3.016 -2.365; N -1.373 -1.425 -0.410; C -2.608 -1.904 0.152; C -2.364 -2.503 1.531; C -3.644 -0.789 0.176; H 0.769 0.331 -3.865; H 2.140 0.564 -2.784; H 2.349 -0.367 -4.270; H 0.822 -2.091 -3.438; H 2.221 -3.089 -1.703; H 2.954 -1.531 -1.341; H 3.258 -2.305 -2.908; H -1.380 -2.672 -3.386; H -2.110 -3.477 -1.997; H -0.424 -3.784 -2.409; H -3.003 -2.702 -0.486; H -3.301 -2.822 1.993; H -1.883 -1.774 2.185; H -1.699 -3.365 1.460; H -4.572 -1.127 0.642; H -3.864 -0.453 -0.838; H -3.269 0.071 0.731; C -2.272 2.329 2.686; C -1.420 1.064 2.691; C -0.881 0.715 4.074; N -0.402 1.060 1.666; C 0.658 1.856 1.572; C 1.051 2.979 2.477; N 1.330 1.476 0.497; C 2.499 2.174 0.018; C 3.621 1.201 -0.295; C 2.146 3.051 -1.176; H -2.652 2.519 1.681; H -3.124 2.213 3.360; H -1.714 3.210 3.005; H -2.089 0.249 2.414; H -0.303 -0.210 4.027; H -0.235 1.494 4.479; H -1.706 0.571 4.776; H 0.338 3.108 3.284; H 2.033 2.793 2.917; H 1.110 3.917 1.922; H 2.857 2.832 0.818; H 4.518 1.735 -0.614; H 3.864 0.600 0.583; H 3.329 0.520 -1.093; H 1.416 3.811 -0.891; H 1.700 2.451 -1.969; H 3.032 3.553 -1.572"}}, {"species": "iPr-amd", "name": "the neutral radical of the N,N'-diisopropylacetamidinato ligand", "formula": "C8H17N2", "smiles": "CC([N]C(C)C)=NC(C)C", "spin": "doublet", "⟨S²⟩_in_ωB97M-V": 0.785}], "run_times": ["search over shapes, conformers and spins, with the learned potential OrbMol-v2, 3 runs (27 to 82 atoms): 97 to 4,077 s each on 4 vCPUs (AMD EPYC).", "PBE0-D3(BJ) relaxations and vibrations, in the DFT code (82 atoms): 221 s on one H200.", "single points in four functionals, with PBE0's charges and bond orders, in the DFT code (82 atoms): 101 s on one H200.", "PBE0-D3(BJ) relaxations and vibrations, in the DFT code (55 atoms): 3,559 s on 32 vCPUs (AMD EPYC).", "single points in four functionals, with PBE0's charges and bond orders, in the DFT code (55 atoms): 765 s on 32 vCPUs (AMD EPYC).", "PBE0-D3(BJ) relaxations and vibrations, in the DFT code (27 atoms): 157 s on 8 vCPUs (AMD EPYC).", "single points in four functionals, with PBE0's charges and bond orders, in the DFT code (27 atoms): 99 s on 8 vCPUs (AMD EPYC).", "PBE0 single points without and with spin–orbit coupling, in the DFT code (82 atoms): 132 s on 32 vCPUs (AMD EPYC).", "PBE0 single points without and with spin–orbit coupling, in the DFT code (55 atoms): 673 s on 16 vCPUs (AMD EPYC).", "PBE0 single points without and with spin–orbit coupling, in the DFT code (27 atoms): 185 s on 8 vCPUs (AMD EPYC).", "PBE0-D3(BJ) single points of the two unrelaxed fragments, in the DFT code (55 atoms): 52 s on 32 vCPUs (AMD EPYC)."]}